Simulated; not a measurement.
{"formula": "YAsO4", "space_group": "I4_1/amd", "property": "relaxed structure and ground state", "method": {"name": "r²SCAN+D3", "program": "dft", "in_general": "The crystal is relaxed with density functional theory in a plane-wave PAW code, using r²SCAN+D3, with spin. That is r²SCAN, a meta-GGA functional, with the D3(BJ) correction for dispersion forces. DFT starts from a learned potential's guess (PET-MAD or PET-OMat) where that lies near the starting structure, and from the starting structure too where the guess goes far. A few collinear magnetic orders are tried wherever a moment survives, and the relaxation keeps the starting symmetry unless such an order lowers it. All this is at 0 K, for perfectly ordered crystals, without zero-point energy, spin–orbit coupling or a Hubbard U. D3 adds an attraction between pairs of atoms, whose strength goes by their elements and their numbers of neighbours. It is used with Becke–Johnson damping and without its three-body term. D4 has one, but its pair terms differ too, since they depend on charges and have other fitted numbers. In the binding between layers, chains or molecules, that difference outweighed the triples in about half of 38 crystals that we compared. For some elements the pairs' strength can change abruptly with the number of neighbours, which put steps of up to 75 meV per atom in the energies of their measured crystals as we scaled the cells. Such steps turned up with Cr, Mn, Fe, Co, Ni, Ge, Mo, Tc, Ru, Pd, In, Sn, W, Re, Tl and Pb, though seldom with some of them."}, "structure": {"origin_choice": 2, "cell": {"a": 7.044, "c": 6.287}, "sites": [["Y", "4a", 0, 0.75, 0.125], ["As", "4b", 0, 0.25, 0.375], ["O", "16h", 0, 0.0682, 0.2008]], "relaxed_in": "r²SCAN+D3", "starting_structure": "a calculated one from the Materials Project", "before_relaxation": {"space_group": "I4_1/amd", "origin_choice": 2, "cell": {"a": 7.068, "c": 6.311}, "sites": [["Y", "4a", 0, 0.75, 0.125], ["As", "4b", 0, 0.25, 0.375], ["O", "16h", 0, 0.0682, 0.2]]}}, "values": {"volume_Å3_per_atom": 13.0, "density_g_per_cm3": 4.85, "formation_energy_eV_per_atom": -2.658, "band_gap_eV": 4.91, "least_direct_gap_eV": 4.91, "magnetic_order": "none"}, "notes_on_the_results": {"notes": ["Relaxed YAsO₄: space group I4_1/amd, 12 atoms in the primitive cell, 13.00 Å³ per atom, 4.85 g/cm³", "Neighbours: Y has 8 O (4 at 2.29 and 4 at 2.42 Å). As has 4 O at 1.68 Å [AsO₄ tetrahedron, angles 99 to 115°]. O has 1 As at 1.68 Å and 2 Y at 2.29 and 2.42 Å. The shortest Y–Y distance is 3.86 Å.", "Formation energy: −2.658 eV per atom, from hcp Y (space group P6_3/mmc, ferromagnetic in r²SCAN+D3, unlike the real metal; the moments lower it by about 40 meV per atom), grey As (space group R-3m) and O₂ molecules.", "Magnetism: no moments survive from a start with parallel spins.", "Band gap (r²SCAN+D3): 4.91 eV, direct, at Γ."]}, "run_times": {"this_calculation": ["r²SCAN+D3 single point, 2 runs (12 atoms): 9 s (256 k-points) and 10 s (4×4×4 k-mesh, spin-polarised) on 4 vCPUs (AMD EPYC).", "r²SCAN+D3 relaxation (12 atoms, 4×4×4 k-mesh, 6 steps): 7 s on 4 vCPUs (AMD EPYC).", "r²SCAN+D3 single point with band energies, 3 runs (12 atoms, 4×4×4 k-mesh): from 4 s (bands at 9 k-points) to 11 s (bands at 60 k-points) on 4 vCPUs (AMD EPYC), summing to 19 s.", "s-dftd3, D3 dispersion energies at several volumes (12 atoms): 1 s on 4 vCPUs (AMD EPYC).", "Together these used 3.1 vCPU-minutes."]}}